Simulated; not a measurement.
{"formula": "Ag2RhBr6", "space_group": "P-31m", "property": "a calculation that gave no result", "of": {"calculation": "magnetocrystalline anisotropy", "settings": {"functional": "r2SCAN", "self-consistent": false}}, "method": {"name": "magnetocrystalline anisotropy, for the crystal as relaxed in r²SCAN+rVV10", "program": "dft"}, "notes": ["The remaining notes are on the crystal's structure and ground state.", "Without a U, r²SCAN+rVV10 can turn an insulating oxide or halide with moments into a metal.", "r²SCAN+rVV10 can give a metal moments that are too large, or that the real one lacks, and can choose the wrong order."], "caution": "The crystal's structure or ground state is in some doubt; see the notes after the results.", "structure": {"cell": {"a": 6.761, "c": 6.028}, "sites": [["Ag", "2c", "1/3", "2/3", 0], ["Rh", "1a", 0, 0, 0], ["Br", "6k", 0.2984, 0, 0.2417]], "relaxed_in": "r²SCAN+rVV10", "starting_structure": "a calculated one, made by putting other elements into a structure from the Materials Project or the Crystallography Open Database and relaxing it with the learned potential PET-OMat"}, "ground_state": {"method": "r²SCAN+rVV10", "program": "dft", "energy_above_hull_meV_per_atom": 26, "magnetic_order": "ferromagnetic", "kind_of_order_is_decided_in_this_method": false}, "notes_on_the_results": {"notes": ["The anisotropy is not settled, since in r²SCAN the moments shrink to 0.05 μB or less, from 0.13 in the ground state.", "The remaining notes are on the crystal's structure and ground state.", "The magnetic order is undecided, since the lowest states are too close to rank with confidence."]}, "run_times": {"this_calculation": ["r²SCAN single point with force-theorem magnetic anisotropy, 2 runs (9 atoms, 192 k-points, spin-polarised): 51 to 60 s each on 16 vCPUs (Intel Xeon)."]}}